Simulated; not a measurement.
{"formula": "Bi4V2O11", "space_group": "Cm", "property": "point defect", "of": {"defect": "Si on V's site", "site_is_one_of": [["V", "2a", 0.0725, 0, 0.5125], ["V", "2a", 0.502, 0, 0.9422]]}, "method": {"name": "r²SCAN supercell at one k-point, searched from several starting structures in PBEsol, corrected for its size, and set against HSE06's band edges", "program": "VASP 6.6.1, with our DFT code for the band edges and the permittivity, and pydefect 0.10.1 for the correction", "known_error": "Twenty-four acceptors' levels were 0.26 eV from measured ones on average, and mostly too deep; formation energies were 0.5 eV off for Schottky and Frenkel pairs, nearly all in halides, and a like calculation of neutral oxygen vacancies was 0.8 eV off."}, "notes": ["Charges from +1 to −1 were calculated, in a supercell of 68 atoms whose images lie 9.9 Å apart. There, at one mean-value k-point, away from Γ, VASP relaxed ten defect structures with PBEsol, and then, with r²SCAN, the best at each charge that the defect held. A relaxation stops, often at its first step in the second functional, once it is predicted to gain under 4 meV more in the first or 8 meV in the second, and that gain is counted. One that runs out of steps may have up to 50 meV left. The size correction (after Kumagai and Oba) uses a static permittivity of 29 to 44 by axis.", "The band edges are HSE06's, by our DFT code, 3.7 eV apart. Aligned by the mean electrostatic potential, HSE06's valence-band top lies 0.49 eV below r²SCAN's, and its conduction-band bottom 0.40 eV above r²SCAN's, whose gap is 2.80 eV with the supercell's settings. These values leave out spin–orbit coupling, which narrows the ground state's gap by 0.18 eV. Unless it is said below, a deep level stays put while those edges move, so its depth changes by that edge's shift.", "Only the nearest neighbours are listed, so longer bonds may be left out.", "The remaining notes are on the crystal's structure and ground state.", "With spin–orbit coupling a gap in r²SCAN is usually too narrow, so it needn't be nearer the real one than the gap without."], "caution": "Some of these results are doubtful; see the notes after them.", "values": {"stable_charges": null, "transition_levels": null}, "structure": {"cell": {"a": 5.68, "b": 15.153, "c": 5.63, "beta": 92.21}, "sites": [["Bi", "4b", 0, 0.1612, 0], ["Bi", "4b", 0.0706, 0.3238, 0.4774], ["V", "2a", 0.0725, 0, 0.5125], ["V", "2a", 0.502, 0, 0.9422], ["O", "2a", 0.2795, 0, 0.119], ["O", "2a", 0.3731, 0, 0.6435], ["O", "2a", 0.9185, 0, 0.7546], ["O", "4b", 0.132, 0.3988, -0.0022], ["O", "4b", 0.3007, 0.2471, 0.2246], ["O", "4b", 0.3202, 0.2501, 0.7071], ["O", "4b", 0.4914, 0.4023, 0.3817]], "relaxed_in": "r²SCAN", "starting_structure": "a calculated one from the Alexandria database"}, "ground_state": {"method": "r²SCAN", "program": "our DFT code", "energy_above_hull_meV_per_atom": 17, "magnetic_order": "none"}, "notes_on_the_results": {"notes": ["The perfect crystal gains by a distortion that a defect or a carrier set off in another calculation, so it is probably unstable at 0 K, and these numbers are for the undistorted form.", "The defect's levels aren't settled, since at a charge of +1 the whole cell rearranged. Started from the same rearrangement, the perfect supercell gains nothing that matters in PBEsol, so the rearrangement is the defect's own, and reaches too far for this cell.", "The study goes on without counting those runs of the defect, so none of the numbers below is settled. As the Fermi level rises through the gap, the defect's charge goes from 0 to −1. (0/−1) lies 0.80 eV above the valence-band top and 2.90 eV below the conduction-band bottom: its hole traps itself on a single O (one with 1 Si and 1 V neighbours). That comes from the closed shell's own orbital, counted from the band edge, which avoids the self-interaction that spreads such a carrier. This level moves with that edge, so HSE06's shift is no part of its depth. A missing state could only deepen the acceptor level.", "At a charge of −1, it has 4 O at 1.62 to 1.70 Å, where V had 4 O at 1.64 to 1.81 Å. At a charge of 0 the defect has the trapped hole. 61% of its orbital is on one O, with 20% on another O nearby. The first O's bond to Si, of 1.62 Å, lengthens by 0.03 Å, and its bond to V, of 2.22 Å, lengthens by 0.53 Å. The angle between those two bonds closes from 157° to 145°.", "Formation energy, not settled: 0.52 eV with the Fermi level in mid-gap (1.57 eV at the valence-band top and −1.33 eV at the conduction-band bottom), under the conditions of growth that favour the defect most, with chemical potentials, counted from the elements at 0 K, of −7.27 eV for Si and −6.70 eV for V, in equilibrium with O₂ gas at 1000 K and 1 bar, solid BiVO₄ from the Materials Project, solid Bi₂₄V₂O₄₁ from the Materials Project and solid Bi₄Si₃O₁₂ from the Materials Project. Where the energy is below zero, the defect would form until it had moved the Fermi level. These energies put the crystal 7 meV per atom above its competing phases of other formulas, which is within the functional's error, so it is taken as level with them, which narrows the chemical potentials' range or fixes them.", "At a charge of 0 the defect can capture an electron from the conduction-band bottom, which frees 2.90 eV. Its luminescence isn't settled, since its levels aren't, so these numbers are only for information. The atoms then move, by 14.6 amu^½ Å in mass-weighted distance, and give 1.31 eV to phonons, so the emission peaks at 1.59 eV. Of that relaxation, 0.30 eV is the correction for the cell's size, mostly for the ions' polarisation beyond it. The motion and its forces are only those within the cell. By the forces that set off that motion, the phonons' mean energy is 49 meV, and so the Huang–Rhys factor is 27. That makes the band 0.59 eV wide at half its height in the cold, and 0.69 eV at 300 K. The two states' parabolas cross 0.48 eV up, which is the classical barrier to capture without light. Any error in HSE06's gap passes into these energies.", "At a charge of +1 at least one starting structure didn't settle, or rearranged the whole cell, and is left out. It didn't settle on every site, so a lower one may have been missed. At a charge of +1, r²SCAN's own state would be stable. It is left out, since this method can't put a further hole's energy on the same footing as the trapped first one's, so the defect may well turn positive.", "These further numbers aren't settled. A state at a charge of +1 isn't counted, since the whole cell rearranged. If it is counted, then by r²SCAN's own states, at +1, 0 and −1, without the trapped one, (+1/−1) lies 1.17 eV above the valence-band top.", "The remaining notes are on the crystal's structure and ground state.", "The crystal's relaxation moved far from the starting structure.", "Such an estimate is often off by about 10 meV per atom. The estimate rests on a structure that a learned potential relaxed, and DFT didn't.", "Another structure of this formula, one from the Materials Project in space group P2_1/c, lies 11 meV per atom below the crystal.", "Without spin–orbit coupling, a wide gap in r²SCAN of an oxide of Bi is typically within about 10% of the measured edge of absorption."]}, "run_times": {"this_property": ["Our DFT code, r²SCAN single point (17 atoms, 36 k-points): 12 s on 4 vCPUs (AMD EPYC).", "Our DFT code, HSE06 single point with band energies (17 atoms, 36 k-points, bands at 4 k-points): 94 s on 16 vCPUs (AMD EPYC).", "Our DFT code, r²SCAN single point with band energies (17 atoms, 90 k-points, bands at 4 k-points): 34 s on 4 vCPUs (AMD EPYC).", "Our DFT code, r²SCAN DFPT Γ-point phonons, permittivity and Born charges with their ground state (17 atoms, 75 k-points, further k-points of its own for the field's response): 86 s on 16 vCPUs (AMD EPYC).", "pydefect, finite-size charge corrections, 16 runs: 1 to 3 s each on 4 vCPUs (AMD EPYC), summing to 38 s.", "Its runs, timed or not, include those on the perfect crystal, and any on an element, but not those behind its hull of competing phases."]}}